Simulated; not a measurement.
{"formula": "Ca2GaGeAs", "space_group": "P2_1/m", "property": "relaxed structure and formation energy", "method": {"name": "r²SCAN+rVV10", "program": "dft"}, "notes": ["A learned potential took the relaxation's first steps, and DFT finished it. No distortion of lower symmetry was looked for, except any that an order of spins or orbitals brings, so the crystal may be unstable against one.", "The hull is built from a list of measured and predicted phases of these elements, in the same method. Most of those were relaxed by a learned potential and then loosely by DFT, which in a few left the potential's cell as it was.", "A label such as Ca1 counts that element's sites, in the structure's order.", "Our list of phases has no other structure of this formula, so none was compared."], "caution": "Some of these results are doubtful; see the notes after them.", "structure": {"cell": {"a": 7.307, "b": 4.13, "c": 8.843, "beta": 106.91}, "sites": [["Ca", "2e", 0.1707, 0.25, 0.4033], ["Ca", "2e", 0.2334, 0.25, 0.9675], ["Ga", "2e", 0.4922, 0.25, 0.7258], ["Ge", "2e", 0.7024, 0.25, 0.304], ["As", "2e", 0.8294, 0.25, 0.8223]], "relaxed_in": "r²SCAN+rVV10", "before_relaxation": {"source": "a calculated one from the Alexandria database", "space_group": "P2_1/m", "cell": {"a": 7.37, "b": 4.179, "c": 8.914, "beta": 106.61}, "sites": [["Ca", "2e", 0.1704, 0.25, 0.4029], ["Ca", "2e", 0.2358, 0.25, 0.9696], ["Ga", "2e", 0.4932, 0.25, 0.7238], ["Ge", "2e", 0.7042, 0.25, 0.3044], ["As", "2e", 0.8327, 0.25, 0.823]]}}, "values": {"formation_energy_eV_per_atom": -0.821, "energy_above_hull_meV_per_atom": 110, "cohesive_energy_eV_per_atom": 3.74, "band_gap_eV": 0.0, "states_at_fermi_level_per_eV_per_atom": 0.02, "unenhanced_sommerfeld_coefficient_mJ_per_K2_per_mol_of_atoms": 0.05, "density_g_per_cm3": 3.87, "volume_Å3_per_atom": 25.53, "magnetic_order": "none", "dimensions_of_bonding": 3, "is_polar": false, "nearest_neighbours_Å": {"Ga–As": 2.36, "Ga–Ge": 2.48, "Ca–As": 2.86}, "neighbours": {"Ca1": "2 As at 2.87 Å, 1 Ga at 3.12 Å and 3 Ge (2 at 3.23 and 1 at 3.28 Å)", "Ca2": "3 As (1 at 2.86 and 2 at 2.90 Å), 1 Ga at 3.24 Å and 2 Ge at 3.30 Å [1 more Ge at 3.83 Å]", "Ga": "1 As at 2.36 Å and 2 Ge at 2.48 Å", "Ge": "2 Ga at 2.48 Å (113° apart) and 5 Ca (2 at 3.23, 1 at 3.28 and 2 at 3.30 Å) [1 more Ca at 3.83 Å]", "As": "1 Ga at 2.36 Å and 5 Ca (1 at 2.86, 2 at 2.87 and 2 at 2.90 Å) [AsGaCa₅ octahedron, angles 84 to 96°]"}, "shortest_distances_of_other_pairs_Å": {"Ca–Ca": 3.99}, "lowest_mixture_of_other_formulas": [{"formula": "Ca14GaAs11", "space_group": "I4_1/acd", "share_of_atoms": 0.371, "formation_energy_eV_per_atom": -1.367, "structure_is_from": "the Materials Project"}, {"formula": "CaGaGe", "space_group": "P6_3/mmc", "share_of_atoms": 0.343, "formation_energy_eV_per_atom": -0.631, "structure_is_from": "the Materials Project"}, {"formula": "Ca3Ga4Ge6", "space_group": "C2/m", "share_of_atoms": 0.186, "formation_energy_eV_per_atom": -0.464, "structure_is_by_analogy": true}, {"formula": "Ca3GaAs3", "space_group": "Pnma", "share_of_atoms": 0.1, "formation_energy_eV_per_atom": -1.21, "structure_is_from": "the Materials Project"}], "energy_above_that_mixture_meV_per_atom": 110}, "notes_on_the_results": {"notes": ["The states at the Fermi level are averaged over about 0.1 eV. Its bands overlap so little that this average may be what gives it most of them, so they and the Sommerfeld coefficient are only rough.", "Through its 2 As, Ca1 shares an edge with 1 Ca, and corners with 6 Ca (Ca–As–Ca 92 to 171°). Through its 3 As, Ca2 shares edges with 3 Ca, and corners with 6 Ca (Ca–As–Ca 91 to 171°). That count leaves out Ga and Ge.", "The formation energy is relative to fcc Ca, α-Ga, diamond Ge and grey As.", "No moments survive from a start with parallel spins.", "Any gap is under 0.05 eV, as the valence and conduction bands touch or nearly do.", "Its bands, in r²SCAN+rVV10, touch or overlap only slightly, and that functional can close a real gap."], "on_the_method": {"known_error": "On compounds with a large volume per atom in our tests, it missed measured formation enthalpies by 0.06 eV per atom and volumes by 1.7% on average. Its competing phases and elements may have used any of our builds. Put on one zero, their energies agreed within 0.13 meV per atom in nine of ten, but about one magnetic run in fifty ended in another state."}}, "run_times": {"relaxation_and_ground_state": ["The learned potential PET-MAD, first guess at the structure, which DFT may not use (10 atoms): 17 s on 4 vCPUs (AMD EPYC).", "r²SCAN+rVV10 single point, 2 runs (10 atoms): 15 s (140 k-points, light settings) and 17 s (36 k-points, spin-polarised) on 4 vCPUs (AMD EPYC).", "r²SCAN+rVV10 single point, 2 runs (10 atoms): 9 s (140 k-points, spin-polarised, light settings) and 12 s (320 k-points) on 16 vCPUs (AMD EPYC).", "r²SCAN+rVV10 relaxation (10 atoms, 144 k-points, 7 steps): 20 s on 16 vCPUs (AMD EPYC).", "r²SCAN+rVV10 single point with band energies, 3 runs (10 atoms, 168 k-points): from 9 s (bands at 15 k-points) to 15 s (bands at 271 k-points) on 16 vCPUs (AMD EPYC), summing to 35 s.", "Together these used 24 vCPU-minutes."]}}